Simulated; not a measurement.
{"what": "the F 1s, C 1s and Al 2p XPS lines at a defect", "defect": "a dangling bond on C, backed by three Si", "passivant": "F", "place": "1.1 Å into the 4H-SiC from interface 2, the C face, (000-1), of 4H-SiC under Al₂O₃", "stack": "Al₂O₃ on 4H-SiC(0001)", "model": "The clean cell has 285 atoms and is 11.1 × 11.1 Å in the plane. It repeats 12 Å of 4H-SiC and 12 Å of amorphous Al₂O₃, with no vacuum. The cell is a periodic stack of 12 Å of 4H-SiC(0001), at its own r²SCAN lattice in the plane, and 12 Å of amorphous Al₂O₃, of about 3.1 g/cm³. The channel's two faces have 13 Si–O, 7 C–Al, 6 C–O, 2 C–H and 2 Si–H bonds. The film has just enough oxygen to close every shell. The learned potentials NEP89 and PET-MAD melted the film and cooled it over about 90 ps, with restraints that kept the faces' chosen bonds, the layers and a small dipole, and kept it from crystallising. It was chosen from several such quenches for a clean gap and a weak field in the channel, in r²SCAN. r²SCAN made and undid 12 defects in it, to let it settle, and relaxed its atoms and its period. A real interface has many local structures, and this is only one model. The disorder of so small a cell leaves a built-in field of about 0.9 V/nm in the film, in HSE06, which shifts its levels with depth.", "method": "XPS binding energies by ΔSCF in VASP 6.6.1, with plane waves to 420 eV and PAW potentials, in the screened hybrid HSE06, the meta-GGA r²SCAN and the GGA PBEsol, each self-consistent. A binding energy is the total energy with one core electron taken from one atom, less the ground state's, with the atoms held. The valence electrons relax about the hole. The hole is spherical and has no spin, and the other core electrons are frozen, so there are no multiplets, spin–orbit splittings, satellites or widths. The structures were relaxed beforehand in our DFT code's HSE06. The runs have the one k-point (¼, ¼, ¼). The electron leaves the cell, and the hole's periodic images are removed by this study's own solution of Komsa and Pasquarello's model, with the layers' calculated optical permittivities. That leaves a lone hole at its nearest interface, with the thick layer on each side going on for ever, and with any layer of under 8.5 Å between them as it is. No layer has free carriers. The defect has the lowest form that a search found near its site, from starts that were built by rule or proposed by learned potentials. It's named as it was built, and its bonds show what it became. Only a few of the added and near atoms have a hole. Most near ones were picked for a bond to an added atom or for the largest change of their potential in our DFT code, so they aren't typical. Each charge has the spin that a search for lower electronic states found in our DFT code, and keeps it with the hole. Of the charges that stayed at the defect, those given are up to three that HSE06 has lowest as the Fermi level crosses the gap of 4H-SiC, with the one at its top, and the neutral one of a bare O vacancy. None under −4 was tried, and those over +4 only for some impurities and added protons. The defect's own images are removed by that model too, with static permittivities, and its cell is lined up with the clean stack at the far atoms. The PAW files are Al_GW, C, F, H, O and Si_GW. VASP's warning from BRMIX comes once, as a charged cell's run starts from neutral atoms' densities, and is harmless there. Where mixing didn't settle, a run went on by direct minimisation, and any error from FEXCP is that first try's.", "known_errors": "Against measurements, this study's HSE06 values (r²SCAN's at metals) were off on average by 0.32 eV (28.4%) in 55 shifts of atoms at interfaces or defects (with the right sign in 50 of the 51 of 0.3 eV or more), 0.33 eV (12.1%) in 16 shifts between layers (with the right sign in 16 of the 16 of 0.3 eV or more) and 0.42 eV (42% of a typical shift of 1 eV) in 38 lines counted from another element's or from a metal's Fermi level. Our marks are 25% with nine right signs in ten for each of the first two groups, and 0.5 eV for the third. By those, the first misses. Without GeO₂'s values, whose miss led us to change Ge's PAW file, the first group was 0.29 eV (26.6%) off, and the first misses. 49 more measured values have no calculated one. A measured peak's assignment to a bonding is itself often inferred, and some were measured on another shell, as Ga's and Ge's 3d. As a test of the frozen core, HSE06's shifts between gas molecules were set against all-electron ΔSCF in PySCF: F 1s was, on average over 9 shifts, 0.05 eV (3%) off, mostly too large; C 1s was, on average over 6 shifts, 0.09 eV (2%) off, mostly too large; Al 2p was, on average over 2 shifts, 0.15 eV (12%) off. In r²SCAN, a cell of twice the area moved six shifts in three clean stacks by up to 0.04 eV (4% of a shift of 1 eV), and a 4 × 4 mesh of k-points by up to 0.01. A shift between two layers includes this model's interface dipole. Its error can only be judged from the band offsets, which have the functional's own error too. In our DFT code's HSE06 its barrier for holes from 4H-SiC into amorphous Al₂O₃, at its (0001) face, is 0.25 eV (14%) under one laboratory's measurement. Over this study's defects the size checks average 0.02, 0.03 and 0.07 eV at charges 0, ±1 and ±2 (about 9, 3 and 6% of the initial-state changes), though far-reaching forms have none. At ±3 and ±4, where few have one, the correction for the defect's images averages 0.4 eV (25%). No higher charge has one, so those are the least sure. ", "notes": ["With the defect in charge 0, 11 bonds beyond the defect's own atoms have formed or broken, so the changes include a rearrangement of the stack."], "conventions": "A shift is positive where the binding energy is higher, and counts from a layer's mean line in the clean stack: C 1s from that of the 4H-SiC and Al 2p from that of the amorphous Al₂O₃. A mean line is that of the layer's regular inner atoms, with their mean initial state and the mean screening of up to three of them. A shift's initial-state part is that of the core's Kohn–Sham level in the ground state, and its final-state part is the rest, which comes from how the hole is screened. Each binding energy is calculated as a difference from the same line in a gas, and put on an absolute scale by the measured F 1s at 694.23 eV in HF (as given in Huang, J. Chem. Theory Comput., 20, 7990, 2024), C 1s at 290.91 eV in CH₄ (as given in Huang, J. Chem. Theory Comput., 20, 7990, 2024) and Al 2p at 79.33 eV in Al(C₅H₇O₂)₃ (as given in Schaaf, Lawrence Berkeley Laboratory preprint LBL-4176, 1975, on an old scale that is probably about 0.2 eV low). A shift uses no measured value. The valence edge of 4H-SiC is its bulk's, at the layer's middle in the clean stack, in each functional's own bands, and a crystal's includes spin–orbit coupling. Its distance from this cell's last filled level is our DFT code's, with r²SCAN's for PBEsol. A measurement from the Fermi level is higher by that level's height over the edge. An IAO charge is an atom's charge in our DFT code's intrinsic atomic orbitals, in HSE06, without the hole. Atoms keep their numbers in the clean stack. A depth counts from the plane that divides two layers, which an interface's own atoms can lie on either side of. Interface 1 is the Si face, (0001), of 4H-SiC under Al₂O₃. Interface 2 is the C face, (000-1), of 4H-SiC under Al₂O₃. Added atoms follow the last. A change is an atom's binding energy with the defect, less its own in the clean stack. Places in Å count from the defect's centre, with z across the layers.", "mean_lines_of_the_clean_stack": [{"line": "C 1s", "layer": "4H-SiC", "inner_atoms": 45, "of_which_a_hole_counts_in_the_mean": 1, "shift_eV": "the zero", "C 1s binding energy from the valence edge of 4H-SiC, eV": {"HSE06": 281.5, "r²SCAN": 281.82, "PBEsol": 282.26}, "standard_deviation_of_their_initial_state_shifts_in_PBEsol_eV": 0.08, "slope_of_the_layer's_initial_state_shifts_along_z_in_PBEsol_eV_per_nm": -0.2, "part of the line that is screening by the other layers, in the continuum model, eV": 0.04}, {"line": "Al 2p", "layer": "amorphous Al₂O₃", "inner_atoms": 27, "of_which_a_hole_counts_in_the_mean": 3, "shift_eV": "the zero", "Al 2p binding energy from the valence edge of 4H-SiC, eV": {"HSE06": 74.03, "r²SCAN": 74.46, "PBEsol": 74.61}, "standard_deviation_of_their_initial_state_shifts_in_PBEsol_eV": 0.41, "slope_of_the_layer's_initial_state_shifts_along_z_in_PBEsol_eV_per_nm": 0.51, "part of the line that is screening by the other layers, in the continuum model, eV": -0.1}], "the_same_atoms_in_the_clean_stack": [{"atom": "C14", "place": "1.0 Å into the 4H-SiC from interface 2", "bonds_angstrom": {"H172": 1.09, "Si28": 1.865, "Si29": 1.867, "Si26": 1.87}, "iao_charge": -0.97, "C 1s shift, eV": {"HSE06": 0.18, "r²SCAN": 0.21, "PBEsol": 0.15}, "parts_of_PBEsol's_shift_eV": {"initial_state": -0.19, "final_state": 0.34}}, {"atom": "Al261", "place": "0.9 Å into the amorphous Al₂O₃ from interface 2", "bonds_angstrom": {"O225": 1.807, "O266": 1.814, "O168": 1.88, "C13": 1.986}, "iao_charge": 1.19, "Al 2p shift, eV": {"HSE06": -0.35, "r²SCAN": -0.38, "PBEsol": -0.36}, "parts_of_PBEsol's_shift_eV": {"initial_state": 0.22, "final_state": -0.58}}], "with_the_defect": [{"charge": "0", "net_spin_moment_mu_B": 0, "Fermi levels at which our DFT code's HSE06 has it lowest of the charges that stayed at the defect, in eV over the valence edge of 4H-SiC where that layer comes nearest, in a gap of 3.13 eV": [0.0, 3.13], "place": "0.4 Å into the 4H-SiC from interface 2", "new_bonds_angstrom": {"C14–F286": 1.48, "O156–Al248": 2.07, "O170–Al244": 2.17, "O178–Al251": 1.94, "Al183–O256": 1.97, "Al186–O272": 2.23, "Al197–O278": 2.13, "Al261–F286": 2.15}, "broken_bonds_angstrom": {"O154–Al274": 2.41, "O159–Al221": 2.76, "O178–Al183": 2.46, "Al193–O256": 2.91, "Al197–O238": 2.44}, "atoms_with_a_hole": [{"atom": "F286", "which": "added", "place": "0.4 Å into the amorphous Al₂O₃ from interface 2", "bonds_angstrom": {"C14": 1.484, "Al261": 2.148}, "bond_angles_degrees": [112], "iao_charge": -0.28, "F 1s binding energy from the valence edge of 4H-SiC, eV": {"HSE06": 685.25, "r²SCAN": 685.77, "PBEsol": 685.91}}, {"atom": "C14", "which": "bonded to the added F", "place": "1.1 Å into the 4H-SiC from interface 2", "bonds_angstrom": {"F286": 1.484, "Si28": 1.882, "Si29": 1.888, "Si26": 1.897}, "iao_charge": -0.52, "C 1s shift, eV": {"HSE06": 2.48, "r²SCAN": 2.4, "PBEsol": 2.27}, "parts_of_PBEsol's_shift_eV": {"initial_state": 1.95, "final_state": 0.32}, "change_eV": {"HSE06": 2.3, "r²SCAN": 2.19, "PBEsol": 2.12}, "parts_of_PBEsol's_change_eV": {"initial_state": 2.14, "final_state": -0.02}}, {"atom": "Al261", "which": "bonded to the added F", "place": "1.0 Å into the amorphous Al₂O₃ from interface 2", "bonds_angstrom": {"O225": 1.807, "O266": 1.877, "O168": 1.902, "C13": 2.007, "F286": 2.148}, "iao_charge": 1.2, "Al 2p shift, eV": {"HSE06": -0.04, "r²SCAN": -0.07, "PBEsol": -0.07}, "parts_of_PBEsol's_shift_eV": {"initial_state": 0.48, "final_state": -0.55}, "change_eV": {"HSE06": 0.31, "r²SCAN": 0.31, "PBEsol": 0.28}, "parts_of_PBEsol's_change_eV": {"initial_state": 0.26, "final_state": 0.02}}], "near_atoms_angstrom": {"C14": [-0.13, 0.02, 0.73], "F286": [0.13, -0.02, -0.73], "Si28": [1.14, -1.24, 1.32], "Si29": [0.32, 1.79, 1.23], "Si26": [-1.91, -0.52, 1.11], "Al261": [0.96, -1.91, -1.34], "O168": [2.51, -0.92, -0.86], "O266": [-0.67, -1.72, -2.25], "C3": [2.78, -0.7, 0.56], "C13": [0.71, -2.84, 0.42], "O173": [-0.52, 2.82, -0.92], "O190": [-1.67, 1.0, -2.35], "Al249": [1.25, 2.34, -1.56], "C15": [-0.94, 2.95, 0.48], "O256": [1.75, 0.98, -2.64], "Al193": [-0.82, -0.21, -3.29], "C43": [1.13, -1.21, 3.13], "C44": [0.28, 1.75, 3.07], "C41": [-1.87, -0.48, 2.99]}, "PBEsol's initial-state changes of the near atoms' lines, with no hole, eV": {"C14 1s": 2.14, "Si28 2p": 0.09, "Si29 2p": 0.16, "Si26 2p": 0.25, "Al261 2p": 0.26, "O168 1s": -0.12, "O266 1s": 0.24, "C3 1s": 0.14, "C13 1s": 0.12, "O173 1s": 0.09, "O190 1s": 0.19, "Al249 2p": -0.04, "C15 1s": 0.06, "O256 1s": -0.23, "Al193 2p": 0.23, "C43 1s": 0.09, "C44 1s": 0.13, "C41 1s": 0.21}}], "agreement_of_the_functionals_on_the_changes": {"margin": 0.1, "all methods": {"on_each_atom's_sign": {"agree": 2, "disagree": 0}, "on_each_pair's_order": {"agree": 1, "disagree": 0}}, "r²SCAN against HSE06": {"on_each_atom's_sign": {"agree": 2, "disagree": 0}, "on_each_pair's_order": {"agree": 1, "disagree": 0}, "mean_difference": -0.055, "mean_absolute_difference_as_percent_of_the_mean_size": 4.2, "mean_absolute_difference_in_changes_between_atoms_as_percent_of_their_mean_size": 5.5}, "PBEsol against HSE06": {"on_each_atom's_sign": {"agree": 2, "disagree": 0}, "on_each_pair's_order": {"agree": 1, "disagree": 0}, "mean_difference": -0.105, "mean_absolute_difference_as_percent_of_the_mean_size": 8.0, "mean_absolute_difference_in_changes_between_atoms_as_percent_of_their_mean_size": 7.5}}, "median minutes for one hole on 32 CPUs, with each functional starting from the last one's orbitals": {"PBEsol": 2.9, "r²SCAN": 3.6, "HSE06": 18.8}, "run_times": ["single points of the ground state in VASP, in PBEsol, then r²SCAN, then HSE06, 2 runs (285 atoms): 1,320 to 2,060 s each on 32 vCPUs (AMD EPYC).", "single points with a core hole in VASP, in PBEsol, then r²SCAN, then HSE06, 9 runs (285 atoms): 1,286 to 3,054 s each on 32 vCPUs (AMD EPYC, Intel Xeon)."]}